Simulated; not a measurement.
{"formula": "CaCrO4", "space_group": "I4_1/amd", "property": "point defect", "of": {"defect": "As on Cr's site"}, "method": {"name": "r²SCAN supercell at one k-point, searched from several starting structures in PBEsol, corrected for its size, and set against HSE06's band edges", "program": "VASP 6.6.1, with our DFT code for the band edges and the permittivity, and pydefect 0.10.1 for the correction", "known_error": "Twenty-four acceptors' levels were 0.26 eV from measured ones on average, and mostly too deep, and localised holes were up to 0.8 eV too deep; formation energies were 0.5 eV off for Schottky and Frenkel pairs, nearly all in halides, and a like calculation of neutral oxygen vacancies was 0.8 eV off."}, "notes": ["Charges from +1 to −1 were calculated, in a supercell of 48 atoms whose images lie 9.6 Å apart. There, at one mean-value k-point, away from Γ, VASP relaxed nine defect structures with PBEsol, and then, with r²SCAN, the best at each charge that the defect held. A relaxation stops, often at its first step in the second functional, once it is predicted to gain under 4 meV more in the first or 8 meV in the second, and that gain is counted. One that runs out of steps may have up to 50 meV left. The size correction (after Kumagai and Oba) uses a static permittivity of 7.0 to 9.9 by axis.", "Only the nearest neighbours are listed, so longer bonds may be left out. In such a compound of Cr, HSE06's gap may be too wide as well as too narrow, and the levels' depths err with it. The edges' error also passes into the formation energies of charged states, and of those with a shallow or localised carrier.", "The remaining notes are on the crystal's structure and ground state.", "In a chromate or an alkali metal's vanadate, the gap in r²SCAN can be too wide, as four were by 15 to 23% in our tests."], "caution": "Some of these results are doubtful; see the notes after them.", "values": {"host_band_gap_eV": 3.69, "stable_charges": [0, -1], "further_charges_may_be_stable": true, "transition_levels": [{"charges": "0/-1", "above_valence_band_eV": 1.88, "below_conduction_band_eV": 1.81, "kind": "hole localised at the defect"}], "formation_energy_with_fermi_level_at_valence_band_top_eV": {"0": 1.5, "-1": 3.39}, "formation_energy_with_fermi_level_in_mid_gap_eV": 1.5, "growth_for_these_energies": {"favours_the_defect": "most", "chemical_potentials_from_elements_at_0_K_eV": {"As": -2.32, "Cr": -4.44}, "in_equilibrium_with": ["O₂ gas at 1000 K and 1 bar", "solid Cr₂O₃ from the Materials Project", "solid Ca₃(AsO₄)₂ from the Materials Project"]}, "unpaired_electrons": {"0": 1, "-1": 0}, "capture_of_a_carrier": {"charge_before": 0, "captures": "electron", "zero_phonon_line_eV": 1.81, "relaxation_energy_eV": 0.94, "mean_phonon_energy_meV": 55, "huang_rhys_factor": 17.0, "classical_barrier_to_nonradiative_capture_eV": 0.2, "emission_peak_if_radiative_eV": 0.88, "emission_width_at_300_K_eV": 0.6}}, "structure": {"origin_choice": 2, "cell": {"a": 7.23, "c": 6.254}, "sites": [["Ca", "4a", 0, 0.75, 0.125], ["Cr", "4b", 0, 0.25, 0.375], ["O", "16h", 0, 0.0702, 0.2154]], "relaxed_in": "r²SCAN", "starting_structure": "a measured one from the Crystallography Open Database"}, "ground_state": {"method": "r²SCAN", "program": "our DFT code", "energy_above_hull_meV_per_atom": 0, "magnetic_order": "none"}, "notes_on_the_results": {"notes": ["Aligned by the mean electrostatic potential, HSE06's valence-band top lies 0.67 eV below r²SCAN's, and its conduction-band bottom 0.45 eV above r²SCAN's, whose gap is 2.58 eV with the supercell's settings. Unless it is said below, a deep level stays put while those edges move, so its depth changes by that edge's shift.", "At the level (0/−1) the hole is localised on a single O (one with 1 As and 2 Ca neighbours). Its energy is taken from the orbital that it empties, in the distorted cell with that orbital filled, since r²SCAN would spread it out, and moves with the valence-band top from r²SCAN to HSE06. It isn't known whether the defect can turn positive, since no starting structure put a second hole into the first one's distortion.", "At a charge of −1, it has 4 O at 1.70 Å, where Cr had 4 O at 1.64 Å. At a charge of 0 the defect has the localised hole. 72% of its orbital is on one O, with 18% in all on two more O nearby. The first O's bond to As, of 1.70 Å, lengthens by 0.06 Å, and its 2 bonds to Ca, of 2.27 to 2.40 Å, lengthen by 0.19 Å.", "At a charge of 0 the defect can capture an electron from the conduction-band bottom, which frees 1.81 eV. The atoms then move, by 2.1 amu^½ Å in mass-weighted distance, and give 0.94 eV to phonons, so the emission peaks at 0.88 eV. Of that relaxation, 0.40 eV is the correction for the cell's size, mostly for the ions' polarisation beyond it. The motion and its forces are only those within the cell. By the forces that set off that motion, the phonons' mean energy is 55 meV, and so the Huang–Rhys factor is 17. That makes the band 0.54 eV wide at half its height in the cold, and 0.60 eV at 300 K. The two states' parabolas cross 0.20 eV up, which is the classical barrier to capture without light. Any error in HSE06's gap passes into these energies. Stiff modes rule the phonons' mean energy, so the Huang–Rhys factor is a lower bound. The electron is taken from its band's edge, though by this method it first traps itself in this crystal, by 0.30 eV, which would lower the zero-phonon line by as much. In our tests in GaN, this method's emission peaks were 0.15 to 0.9 eV too low.", "By this method a hole also traps itself in the perfect crystal, by 0.40 eV, so no more than the rest of its depth binds it to the defect.", "With the Fermi level at the valence-band top, the formation energy is 2.88 eV at a charge of +1. By these runs that charge is never stable, and in a larger cell the defect may not keep it.", "O₂ is taken as no richer than at 1000 K and 1 bar, and all else is at 0 K. With the Fermi level less than 0.31 eV below the conduction-band bottom its energy is below zero, so it would form until it had pushed the Fermi level back."]}, "run_times": {"this_property": ["Our DFT code, r²SCAN single point (12 atoms, 4×4×4 k-mesh): 8 s on 4 vCPUs (Intel Xeon Platinum 8488C).", "Our DFT code, HSE06 single point (12 atoms, 4×4×4 k-mesh): 18 s on 16 vCPUs (Intel Xeon).", "Our DFT code, r²SCAN single point with band energies (12 atoms, 5×5×5 k-mesh, bands at 4 k-points): 8 s on 4 vCPUs (Intel Xeon).", "Our DFT code, r²SCAN DFPT Γ-point phonons, permittivity and Born charges with their ground state (12 atoms, 5×5×5 k-mesh, further k-points of its own for the field's response): 21 s on 16 vCPUs (AMD EPYC).", "pydefect, finite-size charge corrections, 15 runs: 2 s each on 4 vCPUs, summing to 30 s.", "Its runs, timed or not, include those on the perfect crystal, and any on an element, but not those behind its hull of competing phases."]}}